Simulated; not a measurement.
{"formula": "Rb3BrCl6", "space_group": "Pbam", "property": "relaxed structure and formation energy", "method": {"name": "r²SCAN+rVV10", "program": "dft"}, "notes": ["DFT took every step of the relaxation. No distortion of lower symmetry was looked for, except any that an order of spins or orbitals brings, so the crystal may be unstable against one.", "The hull is built from a list of measured and predicted phases of these elements, in the same method. Most of those were relaxed by a learned potential and then loosely by DFT, which in a few left the potential's cell as it was.", "A label such as Rb1 counts that element's sites, in the structure's order.", "The formation energy is relative to bcc Rb, solid Br₂ and Cl₂ molecules.", "Our list of phases has no other structure of this formula, so none was compared.", "The gap of a halide in r²SCAN+rVV10 is typically 25 to 35% too narrow, by our tests."], "caution": "Some of these results are doubtful; see the notes after them.", "values": {"formation_energy_eV_per_atom": -1.415, "energy_above_hull_meV_per_atom": 73, "cohesive_energy_eV_per_atom": 2.6, "band_gap_eV": 2.01, "gap_is_direct": false, "least_direct_gap_eV": 2.03, "density_g_per_cm3": 2.97, "volume_Å3_per_atom": 30.68, "magnetic_order": "none", "dimensions_of_bonding": 3, "is_polar": false, "nearest_neighbours_Å": {"Br–Cl": 2.41, "Cl–Cl": 3.1, "Rb–Cl": 3.3}, "neighbours": {"Rb1": "8 Cl (4 at 3.30 and 4 at 3.31 Å) [distorted RbCl₈ cube]", "Rb2": "10 Cl at 3.33 to 3.70 Å", "Br": "4 Cl (2 at 2.41 and 2 at 2.43 Å) [BrCl₄ square, angles 85 to 95°]", "Cl1": "1 Cl at 3.10 Å and 6 Rb (2 at 3.30, 2 at 3.33 and 2 at 3.56 Å)", "Cl2": "1 Br at 2.41 Å and 4 Rb (2 at 3.47 and 2 at 3.70 Å)", "Cl3": "1 Br at 2.43 Å and 4 Rb (2 at 3.31 and 2 at 3.47 Å)"}, "lowest_mixture_of_other_formulas": [{"formula": "RbCl3", "space_group": "Pnma", "share_of_atoms": 0.4, "formation_energy_eV_per_atom": -1.3, "structure_is_by_analogy": true}, {"formula": "RbBrCl2", "space_group": "Pa-3", "share_of_atoms": 0.4, "formation_energy_eV_per_atom": -1.278, "structure_is_from": "our own calculations"}, {"formula": "RbCl", "space_group": "Pm-3m", "share_of_atoms": 0.2, "formation_energy_eV_per_atom": -2.282, "structure_is_from": "the Materials Project"}], "energy_above_that_mixture_meV_per_atom": 73}, "structure": {"cell": {"a": 9.46, "b": 16.065, "c": 4.038}, "sites": [["Rb", "2a", 0, 0, 0], ["Rb", "4g", 0.222, 0.2705, 0], ["Br", "2d", 0, 0.5, 0.5], ["Cl", "4h", 0.0107, 0.1623, 0.5], ["Cl", "4h", 0.0714, 0.6438, 0.5], ["Cl", "4h", 0.2392, 0.4457, 0.5]], "relaxed_in": "r²SCAN+rVV10", "before_relaxation": {"source": "a calculated one from the Alexandria database", "space_group": "P2_1/c", "cell": {"a": 5.252, "b": 8.072, "c": 18.025, "beta": 105.45}, "sites": [["Rb", "2a", 0, 0, 0], ["Rb", "4e", 0.1992, 0.154, 0.7226], ["Br", "2d", 0.5, 0, 0.5], ["Cl", "4e", 0.1493, 0.1535, 0.4083], ["Cl", "4e", 0.2184, 0.5454, 0.6846], ["Cl", "4e", 0.4168, 0.7438, 0.9192]]}}, "notes_on_the_results": {"notes": ["The crystal's relaxation began in space group P2_1/c with 20 atoms in the primitive cell, and ended within 0.03 Å of the higher symmetry of space group Pbam.", "Started from a learned potential's guess instead, DFT relaxes the crystal into another form, which isn't clearly lower.", "The RbCl in the mixture lies 5 meV per atom below its usual form, which is in space group Fm-3m (COD 9009736).", "No moments survive from a start with parallel spins.", "The band gap is indirect, from the zone-boundary point k = (0, 0, 0.5) to the zone-boundary point k = (0.5, 0.5, 0). The least direct gap lies at the zone-boundary point k = (0, 0, 0.5). Here k is in the reciprocal axes of the conventional cell."], "on_the_method": {"known_error": "On compounds with a large volume per atom in our tests, it missed measured formation enthalpies by 0.06 eV per atom and volumes by 1.7% on average. Its competing phases and elements may have used any of our builds. Put on one zero, their energies agreed within 0.13 meV per atom in nine of ten, but about one magnetic run in fifty ended in another state."}}, "run_times": {"relaxation_and_ground_state": ["The learned potential PET-MAD, first guess at the structure, which DFT may not use (20 atoms): 15 s on 4 vCPUs (Intel Xeon).", "r²SCAN+rVV10 single point, 3 runs (20 atoms): from 8 s (12 k-points, spin-polarised) to 14 s (16 k-points, spin-polarised) on 16 vCPUs (Intel Xeon), summing to 33 s.", "r²SCAN+rVV10 relaxation, 6 runs (20 atoms): from 8 s (12 k-points, 2 steps) to 2.1 min (16 k-points, 15 steps) on 16 vCPUs (Intel Xeon), summing to 3.6 min.", "r²SCAN+rVV10 single point with band energies, 2 runs (20 atoms, 16 k-points): 13 s (bands at 54 k-points) and 16 s (bands at 30 k-points) on 16 vCPUs (Intel Xeon).", "Together these used 76 vCPU-minutes."]}}